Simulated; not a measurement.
{"formula": "BaCaAg2In2", "space_group": "P-3m1", "property": "optical response and colour of a metal", "method": {"name": "r²SCAN", "program": "dft", "known_error": "In our tests on 21 metals, its reflectance near 633 nm missed the measured one by 4 percentage points in the median, but by 19 to 28 in copper, TiN and AuAl₂, and in an earlier test by 38 in VN."}, "notes": ["The spectrum is that of independent particles, without local fields or spin–orbit coupling. The free electrons' damping isn't calculated, but taken as 0.1 eV. The transitions between bands are smeared by 0.1 eV, and their lifetimes, which would smooth peaks and dips, are left out.", "A reflectance is a flat surface's at normal incidence, and the colour is that of its mirror reflection in daylight. They and ε are means over polarisations. The film is free-standing and has that mean ε, and the sunlight is AM1.5G. The sphere is far smaller than the wavelength, and a value for a range is a mean over photon energy.", "r²SCAN puts the filled d bands of Ag too high, so any transitions from them begin too low, in a true metal by some tenths of an eV.", "The lowest plasmon is taken as the first energy at which ε₁ rises through zero with an ε₂ under 2, or under 5 if that zero is sharp. The strongest peak of energy loss can lie far higher. Over 8 eV ε₁ often grazes zero, so the plasmon can be many eV wide, and another zero could have counted. Its energy hasn't been tested against measurement."], "structure": {"cell": {"a": 4.939, "c": 8.115}, "sites": [["Ba", "1a", 0, 0, 0], ["Ca", "1b", 0, 0, 0.5], ["Ag", "2d", "1/3", "2/3", 0.3136], ["In", "2d", "1/3", "2/3", 0.6975]], "relaxed_in": "r²SCAN", "starting_structure": "a calculated one from the Alexandria database"}, "values": {"unscreened_plasma_energy_of_free_electrons_eV": 3.55, "least_unscreened_plasma_energy_over_polarisations_eV": 1.9, "polarisation_of_plasmon_and_onset": "across c", "lowest_plasmon_eV": 9.41, "interband_onset_eV": null, "reflectance_percent": {"450 nm": 51, "550 nm": 63, "633 nm": 59, "650 nm": 59}, "permittivity_at_633_nm": {"ε1": -6.3, "ε2": 13}, "interband_ε2": {"0.5 eV": 35, "0.75 eV": 25, "1 eV": 33, "1.25 eV": 22, "1.5 eV": 20, "2 eV": 12, "3 eV": 6.1, "5 eV": 5.1}, "plasmonic_quality_−ε1/ε2_at_633_nm": 0.5, "colour_CIELAB": {"L*": 83, "a*": -5, "b*": 10, "C*": 11}, "sunlight_absorbed_by_an_opaque_piece_percent": 41, "daylight_through_a_10_nm_film_percent": 35, "width_of_hyperbolic_range_eV": 0.0, "absorption_of_a_small_sphere_in_water_um2_per_um3": {"400 to 700 nm": 32, "700 to 1350 nm": 5.9}, "mean_interband_ε2_from_800_to_2500_nm": 26}, "ground_state": {"method": "r²SCAN", "program": "dft", "energy_above_hull_meV_per_atom": 38, "magnetic_order": "none"}, "notes_on_the_results": {"notes": ["The free electrons' plasma energy is 3.55 eV (4.1 across c and 1.9 along c). The plasmon is given for light polarised across c, where the crystal conducts best. That polarisation's ε₁ first rises through zero at 3.16 eV, but with an ε₂ of 4.0 that is too damped to count as a plasmon. With such a loss a zero counts only if its width is under a fifth of its energy, and this one's width is 1.21 eV. The lowest zero that is sharp, or has little loss, is the plasmon at 9.41 eV.", "Up to 8 eV, the mean ε₂ of the transitions between bands has a local peak of 7.5 at 3.7 eV. For light polarised across c, the ε₂ of the transitions between bands is already over 1 at 0.3 eV, the lowest energy that is looked at, so no onset is given. A clear window, in which it stays under 1 just above the plasmon, is looked for only where the plasmon lies under 5 eV.", "At 633 nm, by axis, ε is −12 + 13i across c and 4.7 + 12i along c. Depending on the polarisation, it reflects 69% across c and 39% along c, a contrast of 30 points.", "Between 0.5 and 5 eV, a small sphere of it in water absorbs with its most prominent peak at 2.79 eV, where its cross-section for each volume is 55 μm² per μm³ and ε is −2.6 + 4.1i for the polarisation that absorbs most. By 5 eV that cross-section has risen further, to 84. The sphere's plasmon needs ε₁ near −3.5 and a small ε₂.", "From 0.33 eV to 2.29 eV, ε₁ is negative for one polarisation and positive for another, and that is the widest of several such stretches. But to count as hyperbolic it has to be larger in size than ε₂ in both, and no such range is 0.05 eV wide. Within that stretch it comes nearest at 0.72 eV, where ε is −23 + 32i across c and 16 + 22i along c."]}, "run_times": {"this_property": ["r²SCAN single point with independent-particle optics (6 atoms, 450 k-points, 101 bands, k·p interpolation between the k-points): 72 s on 4 vCPUs (AMD EPYC)."]}}